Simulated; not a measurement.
{"material": "amorphous Y₁O₁.₀₉N₀.₂₇ on monolayer WSe₂", "family": "amorphous insulators on monolayer channels", "design": {"channel": "WSe2", "host": "Y", "guest": null, "share": 0.4, "nitrogen": 0.2}, "what": "band alignment of amorphous Y₁O₁.₀₉N₀.₂₇ and monolayer WSe₂, as the mean of 16 stacks", "method": "A stack is periodic, with one perfect trigonal prismatic sheet of 12 formula units between the two faces of a film of the insulator. The film was melted and quenched alone by the learned potential PET-MAD, with every mass set to 25 u, and four hydrogens on each face, which extra anions balance (two H₂O in an oxide). Restraints kept it within 21 Å, the anions apart, and each hydrogen on an anion near its face. That potential, with D3's dispersion, laid the sheet on the film and set the stack's height. Then r²SCAN+rVV10 relaxed its atoms for up to about eight steps at Γ, and r²SCAN at one other k-point lined up the sheet and the film's middle by the potentials at their atoms. The insulator's edges are medians over 6 cells of the glass alone, which PET-MAD quenched and r²SCAN relaxed. They are from PBE0 with 1/ε∞ of exact exchange, in one snapshot of PET-MAD's zero-point and 300 K vibrations. The sheet is cut from the 2H crystal, as r²SCAN+rVV10 relaxes that. Its edges are the free sheet's in HSE06, each moved as spin–orbit coupling moves r²SCAN's. The code is our DFT code, but for the crystal, the spin–orbit shifts and the glass's ε∞, which are VASP's. The optical permittivity is from r²SCAN in VASP.", "check_against_measurements": {"summary": "This method failed its check, against 20 barriers for holes by photoemission on MoS₂ and WS₂ of one or more layers. A change of insulator was 1.31 eV off (root mean square), where 0.5 was allowed and predicting no change gives 1.28. The values were 1.0 eV off, and the worst, one each of TiO₂ and ZnO, 2.5 eV. Three changes of channel on silica were 0.95 eV off, against 0.57. Six conduction edges by internal photoemission were from 0.4 eV too low to 1.4 eV too high. These figures are from before hydrogen was tethered to the anions in the melt. The channel's gap, which the barrier for electrons subtracts, is unchecked, as are the density, the permittivity and the bonds.", "properties": {}}, "caveats": ["The barriers rest on the dipoles of the film's faces, which the potential and the assumed amount of hydrogen set, and the standard errors leave that out. The potential feels no long-range field, and nothing keeps a film unpolarised. So a stack's barriers are for the film's middle, between faces whose own can differ by 2 eV. An insulator that is grown on a sheet may meet it quite differently, and its screening of the sheet's gap isn't included.", "A stack has a gap if r²SCAN gives it over 0.3 eV at its one k-point. The others are averaged in, and the mean is unsound if they are the majority.", "By our own rule, a cell is partly crystallised if its cations' strongest Bragg peak is over half a perfect crystal's. Glassy ones have 0.15 to 0.4 of it, and some lie between.", "The hybrid's gaps of these glasses can miss those of real films by about 2 eV either way. Silica's is 9.9 eV against a measured 8.9 (Afanas'ev and Stesmans, 2000).", "The quick quench leaves defects in some films, such as molecules of water, or silicon with under four anions."], "percent_of_stacks_with_a_gap": 56.25, "channel_gap_ev": 1.763, "values": {"electron_barrier_ev": 2.386, "hole_barrier_ev": -0.349, "insulator_gap_ev": 3.799, "density_g_cm3": 4.859, "optical_permittivity": 4.306}, "standard_errors_of_sampling": {"electron_barrier_ev": 0.122, "hole_barrier_ev": 0.083, "insulator_gap_ev": 0.104, "density_g_cm3": 0.043, "optical_permittivity": 0.046}, "standard_deviation_between_stacks_ev": 0.266, "with_the_glass_edges_from": {"r2scan": {"electron_barrier_ev": 2.007, "hole_barrier_ev": -1.092}, "hse06": {"electron_barrier_ev": 2.19, "hole_barrier_ev": -0.559}, "dielectric_dependent_pbe0_at_rest": {"electron_barrier_ev": 2.473, "hole_barrier_ev": -0.236}}, "partly_crystallised_but_counted_with_the_rest": {"stacks": "5 of 16", "cells_of_the_glass": "1 of 6"}, "estimate_for_four_sheets": {"how": "No such stack was calculated. Four free sheets' edges are placed by the potentials at their outermost sheet's atoms, in the monolayer's line-up. They are from a 6×6 k-mesh, which can widen the gap by about 0.1 eV.", "electron_barrier_ev": 2.502, "hole_barrier_ev": -0.292, "channel_gap_ev": 1.59}, "definitions": "The barrier for holes is the channel's valence edge less the insulator's, and that for electrons is the insulator's conduction edge less the channel's. By our own rule, the glass's valence edge passes over one filled level for every 20 anions, which in oxides usually puts it 0.2 to 0.7 eV under the highest, and with nitrogen can put it further. Its conduction edge passes over up to as many empty levels that are spread over fewer than ten atoms.", "run_times": ["r²SCAN and HSE06 on the channel in our DFT code, 2 runs (3 to 12 atoms): 24 to 45 s each on 16 vCPUs (AMD EPYC, Intel Xeon).", "melt, quench and vibrations of the glass with PET-MAD, 6 runs (97 atoms): 2,168 to 2,797 s each on 4 vCPUs (AMD EPYC).", "r²SCAN relaxation of the glass in our DFT code, 6 runs (97 atoms): 116 to 589 s each on 16 vCPUs (AMD EPYC, Intel Xeon).", "levels of the glass in our DFT code, once with HSE06 and twice with dielectric-dependent PBE0, 6 runs (97 atoms): 223 to 347 s each on 16 vCPUs (AMD EPYC).", "melt and quench of the film with PET-MAD, 16 runs (130 atoms): 1,766 to 2,475 s each on 4 vCPUs (AMD EPYC).", "relaxation of the sheet on the film with PET-MAD and D3, 16 runs (166 atoms): 445 to 884 s each on 4 vCPUs (AMD EPYC).", "r²SCAN+rVV10 relaxation of the stack in our DFT code, 16 runs (166 atoms): 114 to 439 s each on 16 vCPUs (AMD EPYC, Intel Xeon)."]}